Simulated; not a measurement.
{"case": "In in place of Si at the interface of ZrSi₂(010) on Si(001)", "method": "The results below are calculated by density functional theory, and not measured. Each follows the name of its functional. The learned potential PET-MAD relaxed 180 starting structures. From its lowest, undistorted sites and displacements of the best, r²SCAN in our DFT code (PAW, 500 eV, Gaussian smearing of 0.1 eV) relaxed 23 to 0.02 eV/Å on a shifted 3×3 k-mesh, and gave the listed sites' values on 6×6. The slab has a dipole correction. Its two ends are held, at the distance that PET-MAD's relaxation or else the clean cell gave, unless r²SCAN's stress across it was over 0.3 GPa and so reset that. HSE06, also in our DFT code, ran on the whole cell at r²SCAN's structures. Its value is its difference from r²SCAN on 4×4, added to r²SCAN's. Taking that on 3×3 instead moves the energies and shifts that are given by up to 0.04 eV. Band edges are the bulk crystal's in the same functional, placed in the cell by the potential at its atoms. For the lower density, only each region's lowest site, and any undistorted rival of a distorted one, were relaxed again by r²SCAN in a wider cell, with spin where they had it and values on 2×2. The meshes leave a change of under about 0.03 eV between the densities unresolved. A site has spin only where a moment is given. Nothing has spin–orbit coupling.", "check_against_measurements": "This method failed its check against measurements: r²SCAN missed 14 segregation and partition energies at silicides and germanides by 0.46 eV (root mean square), against 0.28 eV for guessing zero, though nearly all of those rest on one study each and about half weren't at equilibrium. Its shifts at the lowest site missed 22 measured changes in the effective barrier, mostly at unknown densities of dopant, by 0.26 eV, against 0.29 eV for guessing no change, and had the right sign for only 11 of the 15 that were 0.1 eV or more. No measurement tested the segregation energy from the semiconductor's interior, which site is lowest, the barriers themselves, or any value in HSE06 or at the lower density.", "numerical_checks": "In 24 cases at contacts, r²SCAN single points in VASP came within 0.08 eV of our DFT code's for one segregation energy each and any shift, and a finer k-mesh moved those by up to 0.04 eV. A longer search found no lower site for that energy but for a form of Se in Si that only a dense sheet can take. A slab thinner by a fifth moved four dopants' energies at one contact by up to 0.07 eV from the semiconductor's interior and 0.13 eV from the metal's.", "limits": "This is one ordered interface at 0 K, with one dopant atom in each cell. It has no steps, dislocations, vacancies, clusters or second phases, which can dominate a real sample, and nothing tests whether so much of the dopant would dissolve.", "interface": "Calculated figures here are r²SCAN's, unless another method is named. ZrSi₂ (C49, space group Cmcm, with a = 3.69, b = 14.86 and c = 3.67 Å before straining) is laid with its (010) face on Si(001), and its [1 0 0] direction along the semiconductor's [1 1 0]. The semiconductor has r²SCAN's own lattice, and the contact is strained to fit it, by +4.4% along that direction and +5.0% across it. That leaves it under a mean tension of 7.8 GPa, which a relaxed film lacks. That stress lowers a dopant's energy inside the contact by about 0.24 eV for each 5 Å³ that it adds, and does the opposite for one that shrinks the crystal. This orientation was picked because it fits a small cell, and needn't be the one in which a real film grows. The Si ends in a plane of 4 Si, with 2 bonds between those atoms. The next plane has 4 Zr, and the one over it 4 Si. The bonds from the semiconductor to the contact, up to 1.2 times the sum of the covalent radii, are 12 Si–Zr of 2.77 to 3.00 Å. The slab has 30 Å of the semiconductor under 15 Å of the contact. The contact's far face is held on the strained crystal's sites, and is bare. Hydrogen closes every bond of the semiconductor's far face. The learned potential PET-MAD searched over where each crystal ends and how the two lie, with single atoms of Zr and Si added or removed, and r²SCAN relaxed 10 of its lowest structures. The lowest of those was taken. Short anneals with that potential then found no lower arrangement of the same atoms. The search may have missed a lower structure, and kept only abrupt ones, so any mixing or further reaction of the two crystals is left out. The structure wasn't compared with a measured one.", "definitions": "The segregation energy is that of the cell with In on the lowest site found at the interface, less that with it on the lowest found in one side's interior, both in place of Si. It is negative where the dopant prefers the interface, which reaches from about 3.8 Å under the boundary to 4.7 Å over it. The boundary is the height at which Si, below, meets ZrSi₂. The energies in sites count from that lowest site at the interface. Every cell is neutral and has one dopant, so in an interior too the dopants form a sheet. Its carriers can pass to the other side, 1 to 2 nm away, so that reference isn't a bulk crystal's at a set Fermi level. The shift is the doped cell's barrier for electrons less the clean cell's, from the electrostatic potential at the deep atoms of each side, so that it includes any band bending in the first 1 to 2 nm. The barrier for holes changes by as much the other way. A barrier lies between the Fermi level and a band edge of bulk Si, and is negative where the Fermi level is in that band. In was also tried in place of Zr or as an interstitial, with DFT only where the potential put that near the lowest. Sites that replace different atoms are compared at the chemical potentials that the crystals Si and ZrSi₂ set.", "warnings": ["In r²SCAN the fit leaves ZrSi₂ under a mean tension of 7.8 GPa, which can move a misfitting dopant's energy there by tenths of an eV from a relaxed film's."], "dopant_density_in_1e14_per_cm2": 1.69, "segregation_energy_eV": {"from the interior of Si": {"r2SCAN": -0.83, "HSE06": -1.09}, "from the interior of ZrSi₂": {"r2SCAN": 0.42, "HSE06": 0.33}}, "electron_barrier_shift_eV": {"r2SCAN": 0.06, "HSE06": 0.05}, "lowest_site_at_the_interface": {"relaxed_in": "r2SCAN", "place": "the second atomic layer of ZrSi₂", "sort": "in place of Si", "height_over_the_boundary_A": 0.5, "neighbours": "4 Zr at 2.85 Å", "replaces_atom": 94, "moved_off_that_site_A": 0.8}, "partition_energy_eV": {"inside ZrSi₂ less inside Si": {"r2SCAN": -1.25, "HSE06": -1.42}}, "barriers_eV": {"r2SCAN": {"clean": {"for electrons": 0.24, "for holes": 0.54}, "doped": {"for electrons": 0.3, "for holes": 0.48}}, "HSE06": {"clean": {"for electrons": 0.38, "for holes": 0.77}, "doped": {"for electrons": 0.43, "for holes": 0.72}}}, "at_a_lower_density_in_r2SCAN": {"dopant_density_in_1e14_per_cm2": 0.42, "segregation_energy_eV": {"from the interior of Si": -0.92, "from the interior of ZrSi₂": 0.34}, "electron_barrier_shift_eV": 0.02, "neighbours_at_the_interface": "4 Zr at 2.87 Å"}, "sites": [{"relaxed_in": "r2SCAN", "place": "the interior of Si", "sort": "in place of Si", "height_over_the_boundary_A": -15.8, "neighbours": "4 Si at 2.52 to 2.55 Å", "replaces_atom": 44, "counts_as_the_interface": false, "energy_eV": {"r2SCAN": 0.83, "HSE06": 1.09}, "raises_the_upper_ends_levels_against_the_lowers_by_eV": {"r2SCAN": -0.35}}, {"relaxed_in": "r2SCAN", "place": "the seventh atomic layer of Si", "sort": "in place of Si", "height_over_the_boundary_A": -9.0, "neighbours": "4 Si at 2.51 to 2.53 Å", "replaces_atom": 49, "counts_as_the_interface": false, "energy_eV": {"r2SCAN": 0.8}, "raises_the_upper_ends_levels_against_the_lowers_by_eV": {"r2SCAN": -0.36}}, {"relaxed_in": "r2SCAN", "place": "the third atomic layer of Si", "sort": "in place of Si", "height_over_the_boundary_A": -3.6, "neighbours": "4 Si at 2.49 to 2.54 Å", "replaces_atom": 86, "counts_as_the_interface": true, "energy_eV": {"r2SCAN": 0.42, "HSE06": 0.58}, "electron_barrier_shift_eV": {"r2SCAN": 0.28, "HSE06": 0.42}}, {"relaxed_in": "r2SCAN", "place": "the second atomic layer of Si", "sort": "in place of Si", "height_over_the_boundary_A": -2.3, "neighbours": "4 Si at 2.50 to 2.56 Å and 1 Zr at 3.13 Å", "replaces_atom": 87, "counts_as_the_interface": true, "energy_eV": {"r2SCAN": 0.23}, "electron_barrier_shift_eV": {"r2SCAN": 0.22}}, {"relaxed_in": "r2SCAN", "place": "the first atomic layer of Si", "sort": "in place of Si", "height_over_the_boundary_A": -1.1, "neighbours": "4 Si at 2.55 to 2.75 Å and 2 Zr at 2.97 Å", "replaces_atom": 88, "counts_as_the_interface": true, "energy_eV": {"r2SCAN": 0.42}, "electron_barrier_shift_eV": {"r2SCAN": 0.09}}, {"relaxed_in": "r2SCAN", "place": "the second atomic layer of ZrSi₂", "sort": "in place of Si", "height_over_the_boundary_A": 0.5, "neighbours": "4 Zr at 2.85 Å", "replaces_atom": 94, "moved_off_that_site_A": 0.8, "counts_as_the_interface": true, "energy_eV": {"r2SCAN": 0.0, "HSE06": 0.0}, "electron_barrier_shift_eV": {"r2SCAN": 0.06, "HSE06": 0.05}}, {"relaxed_in": "r2SCAN", "place": "the third atomic layer of ZrSi₂", "sort": "in place of Si", "height_over_the_boundary_A": 3.2, "neighbours": "2 Si at 2.67 to 2.74 Å and 6 Zr at 2.88 to 3.10 Å", "replaces_atom": 96, "counts_as_the_interface": true, "energy_eV": {"r2SCAN": 0.16}, "electron_barrier_shift_eV": {"r2SCAN": 0.05}}, {"relaxed_in": "r2SCAN", "place": "the interior of ZrSi₂", "sort": "in place of Si", "height_over_the_boundary_A": 5.7, "neighbours": "4 Si at 2.80 Å and 4 Zr at 2.94 to 2.96 Å", "replaces_atom": 98, "counts_as_the_interface": false, "energy_eV": {"r2SCAN": -0.36}}, {"relaxed_in": "r2SCAN", "place": "the interior of ZrSi₂", "sort": "in place of Si", "height_over_the_boundary_A": 5.7, "neighbours": "4 Si at 2.80 to 2.81 Å and 4 Zr at 2.95 to 2.96 Å", "replaces_atom": 97, "counts_as_the_interface": false, "energy_eV": {"r2SCAN": -0.42, "HSE06": -0.33}}], "change_in_an_electrons_potential_energy": {"about": "In r²SCAN, with the dopant on that lowest site: the median over the other atoms in slices of 4 Å, against the deep atoms of Si.", "height_over_the_boundary_A": [-29, -26, -23, -19, -14, -10, -6, -2, 2, 6, 10, 14], "eV": [0.0, 0.0, 0.0, 0.0, 0.0, 0.0, 0.0, 0.0, 0.08, -0.02, -0.05, -0.06]}, "structures": {"about": "Cartesian positions in Å, both relaxed in r²SCAN. The doped one has the lowest site at the interface, and began from PET-MAD's relaxed structure. Atoms count from 1.", "cell": [[7.6993, 0.0, 0.0], [0.0, 7.6993, 0.0], [0.0, 0.0, 60.8054]], "boundary_z": 38.57, "held_atoms": [1, 2, 9, 10, 17, 18, 25, 26, 33, 34, 35, 36, 37, 38, 39, 40, 128, 129, 136, 137, 144, 145, 152, 153], "clean": ["Si 1.608 5.773 7.873", "Si 1.956 7.698 9.158", "Si 3.877 3.849 10.517", "Si 3.840 5.773 11.877", "Si 5.765 1.923 13.238", "Si 5.768 3.848 14.598", "Si 7.693 7.697 15.959", "Si 7.693 1.923 17.320", "Si 1.609 1.923 7.872", "Si 1.956 3.848 9.158", "Si 3.877 7.698 10.517", "Si 3.840 1.924 11.877", "Si 5.765 5.773 13.238", "Si 5.768 7.697 14.598", "Si 7.693 3.848 15.959", "Si 7.693 5.772 17.321", "Si 5.459 5.773 7.872", "Si 5.806 7.698 9.158", "Si 0.027 3.849 10.517", "Si 7.690 5.773 11.877", "Si 1.916 1.923 13.238", "Si 1.918 3.848 14.598", "Si 3.843 7.697 15.959", "Si 3.843 1.923 17.321", "Si 5.458 1.924 7.873", "Si 5.806 3.848 9.158", "Si 0.027 7.698 10.517", "Si 7.690 1.924 11.877", "Si 1.916 5.773 13.238", "Si 1.918 7.697 14.598", "Si 3.843 3.847 15.959", "Si 3.843 5.772 17.320", "H 0.135 5.773 7.671", "H 2.174 5.774 6.500", "H 2.177 1.924 6.500", "H 0.136 1.924 7.668", "H 6.028 5.773 6.500", "H 3.986 5.773 7.667", "H 3.985 1.924 7.669", "H 6.026 1.924 6.500", "Si 1.919 5.772 18.682", "Si 1.919 7.697 20.043", "Si 3.844 3.847 21.404", "Si 3.844 5.772 22.765", "Si 5.770 1.922 24.127", "Si 5.769 3.847 25.488", "Si 7.693 7.694 26.850", "Si 7.693 1.922 28.205", "Si 1.926 5.772 29.571", "Si 1.919 7.696 30.932", "Si 3.844 3.822 32.292", "Si 1.918 1.923 18.682", "Si 1.919 3.847 20.043", "Si 3.844 7.697 21.404", "Si 3.844 1.923 22.767", "Si 5.768 5.772 24.127", "Si 5.769 7.697 25.488", "Si 7.693 3.850 26.849", "Si 7.693 5.772 28.217", "Si 1.912 1.922 29.572", "Si 1.919 3.847 30.932", "Si 3.844 0.021 32.293", "Si 5.768 5.772 18.682", "Si 5.768 7.697 20.043", "Si 7.693 3.848 21.404", "Si 7.693 5.772 22.767", "Si 1.918 1.922 24.127", "Si 1.919 3.847 25.488", "Si 3.844 7.700 26.849", "Si 3.844 1.922 28.217", "Si 5.762 5.772 29.572", "Si 5.769 7.696 30.932", "Si 7.694 3.871 32.293", "Si 5.768 1.923 18.682", "Si 5.768 3.848 20.043", "Si 7.693 7.697 21.404", "Si 7.693 1.923 22.765", "Si 1.920 5.772 24.127", "Si 1.919 7.697 25.488", "Si 3.844 3.844 26.850", "Si 3.844 5.772 28.205", "Si 5.776 1.922 29.571", "Si 5.769 3.847 30.932", "Si 7.694 7.672 32.292", "Si 3.846 5.771 33.603", "Si 5.832 1.922 35.013", "Si 5.769 3.846 36.374", "Si 7.694 6.934 37.531", "Si 3.845 1.922 33.701", "Si 5.709 5.771 35.013", "Si 5.768 7.696 36.374", "Si 7.694 4.610 37.532", "Zr 1.920 3.845 39.361", "Si 7.693 1.921 39.808", "Zr 7.693 7.694 42.232", "Si 1.890 1.920 41.453", "Si 7.692 1.920 44.322", "Si 1.919 7.695 44.311", "Zr 1.919 7.695 39.361", "Zr 7.693 3.845 42.232", "Si 1.948 5.770 41.453", "Si 7.692 5.770 44.314", "Si 1.918 3.845 44.311", "Si 7.694 5.770 39.954", "Si 7.695 1.922 33.603", "Si 1.982 5.771 35.013", "Si 1.919 7.696 36.374", "Si 3.844 3.084 37.531", "Si 7.695 5.771 33.701", "Si 1.859 1.922 35.013", "Si 1.919 3.847 36.374", "Si 3.844 0.760 37.532", "Zr 5.769 7.695 39.361", "Si 3.844 5.770 39.808", "Zr 3.843 3.845 42.232", "Si 5.739 5.770 41.453", "Si 3.843 5.770 44.322", "Si 5.768 3.846 44.311", "Zr 5.769 3.845 39.361", "Zr 3.843 7.695 42.232", "Si 5.797 1.920 41.453", "Si 3.843 1.920 44.314", "Si 5.768 7.695 44.311", "Si 3.844 1.920 39.954", "Zr 5.767 1.920 46.422", "Si 3.842 7.695 47.153", "Zr 3.842 5.769 49.407", "Zr 5.765 7.694 53.574", "Si 3.841 5.769 54.305", "Si 5.767 7.694 48.698", "Si 3.841 7.695 51.519", "Si 5.766 5.769 51.524", "Zr 5.768 5.770 46.422", "Si 3.842 3.845 47.153", "Zr 3.842 1.920 49.408", "Zr 5.765 3.844 53.574", "Si 3.841 1.919 54.305", "Si 5.767 3.844 48.699", "Si 3.841 3.843 51.519", "Si 5.768 1.919 51.524", "Zr 1.918 1.920 46.422", "Si 7.692 7.694 47.153", "Zr 7.692 5.769 49.408", "Zr 1.916 7.694 53.574", "Si 7.690 5.769 54.305", "Si 1.917 7.694 48.699", "Si 7.690 7.693 51.519", "Si 1.918 5.769 51.524", "Zr 1.917 5.770 46.422", "Si 7.692 3.845 47.153", "Zr 7.692 1.920 49.407", "Zr 1.916 3.844 53.574", "Si 7.690 1.919 54.305", "Si 1.917 3.844 48.698", "Si 7.690 3.845 51.519", "Si 1.916 1.919 51.524"], "doped": ["Si 1.608 5.773 7.812", "Si 1.956 7.698 9.097", "Si 3.877 3.848 10.456", "Si 3.840 5.773 11.817", "Si 5.764 1.924 13.178", "Si 5.767 3.848 14.539", "Si 7.691 7.698 15.900", "Si 7.691 1.924 17.262", "Si 1.609 1.923 7.811", "Si 1.956 3.848 9.097", "Si 3.877 7.698 10.456", "Si 3.840 1.923 11.817", "Si 5.764 5.773 13.177", "Si 5.767 7.698 14.539", "Si 7.691 3.849 15.900", "Si 7.691 5.773 17.262", "Si 5.459 5.773 7.811", "Si 5.806 7.698 9.097", "Si 0.027 3.848 10.457", "Si 7.689 5.773 11.817", "Si 1.915 1.924 13.178", "Si 1.917 3.848 14.539", "Si 3.842 7.698 15.900", "Si 3.841 1.924 17.262", "Si 5.458 1.924 7.811", "Si 5.806 3.848 9.097", "Si 0.027 7.698 10.457", "Si 7.689 1.923 11.817", "Si 1.915 5.773 13.177", "Si 1.917 7.698 14.539", "Si 3.842 3.849 15.900", "Si 3.841 5.773 17.262", "H 0.135 5.773 7.610", "H 2.174 5.774 6.439", "H 2.177 1.924 6.439", "H 0.136 1.924 7.607", "H 6.028 5.773 6.439", "H 3.986 5.773 7.606", "H 3.985 1.924 7.608", "H 6.026 1.924 6.439", "Si 1.917 5.773 18.623", "Si 1.917 7.698 19.985", "Si 3.841 3.848 21.346", "Si 3.841 5.773 22.707", "Si 5.767 1.924 24.070", "Si 5.766 3.849 25.431", "Si 7.691 7.695 26.793", "Si 7.690 1.924 28.147", "Si 1.923 5.774 29.518", "Si 1.916 7.701 30.876", "Si 3.841 3.823 32.238", "Si 1.916 1.924 18.623", "Si 1.917 3.848 19.985", "Si 3.841 7.699 21.346", "Si 3.841 1.924 22.709", "Si 5.765 5.774 24.069", "Si 5.766 7.698 25.431", "Si 7.691 3.852 26.793", "Si 7.690 5.774 28.162", "Si 1.910 1.924 29.513", "Si 1.916 3.846 30.876", "Si 3.841 0.026 32.238", "Si 5.766 5.773 18.623", "Si 5.766 7.698 19.985", "Si 7.691 3.849 21.346", "Si 7.691 5.774 22.708", "Si 1.915 1.924 24.070", "Si 1.916 3.849 25.431", "Si 3.841 7.700 26.792", "Si 3.841 1.924 28.157", "Si 5.759 5.774 29.518", "Si 5.765 7.701 30.876", "Si 7.690 3.869 32.236", "Si 5.766 1.924 18.623", "Si 5.766 3.848 19.985", "Si 7.691 7.698 21.346", "Si 7.691 1.924 22.707", "Si 1.917 5.774 24.069", "Si 1.916 7.698 25.431", "Si 3.841 3.847 26.792", "Si 3.841 5.774 28.150", "Si 5.772 1.924 29.513", "Si 5.765 3.846 30.876", "Si 7.690 7.678 32.236", "Si 3.841 5.774 33.545", "Si 5.825 1.924 34.969", "Si 5.770 3.859 36.324", "Si 7.690 6.929 37.484", "Si 3.840 1.924 33.652", "Si 5.708 5.773 34.948", "Si 5.770 7.687 36.323", "Si 7.690 4.616 37.484", "Zr 1.991 3.938 39.319", "In 7.690 1.923 39.034", "Zr 7.690 7.673 42.216", "Si 1.836 1.922 41.295", "Si 7.690 1.922 44.302", "Si 1.913 7.702 44.297", "Zr 1.991 7.606 39.319", "Zr 7.690 3.870 42.216", "Si 1.937 5.772 41.503", "Si 7.690 5.771 44.300", "Si 1.913 3.840 44.297", "Si 7.690 5.772 39.963", "Si 7.690 1.924 33.556", "Si 1.973 5.773 34.948", "Si 1.911 7.687 36.323", "Si 3.840 3.085 37.479", "Si 7.690 5.773 33.636", "Si 1.856 1.924 34.969", "Si 1.911 3.859 36.323", "Si 3.840 0.759 37.479", "Zr 5.690 7.606 39.319", "Si 3.840 5.772 39.930", "Zr 3.840 3.834 42.229", "Si 5.744 5.772 41.503", "Si 3.840 5.772 44.306", "Si 5.768 3.839 44.297", "Zr 5.690 3.939 39.319", "Zr 3.840 7.709 42.228", "Si 5.845 1.922 41.295", "Si 3.841 1.922 44.306", "Si 5.768 7.702 44.297", "Si 3.840 1.923 39.957", "Zr 5.768 1.921 46.415", "Si 3.840 7.695 47.139", "Zr 3.840 5.770 49.405", "Zr 5.765 7.694 53.574", "Si 3.841 5.769 54.305", "Si 5.764 7.695 48.691", "Si 3.840 7.696 51.517", "Si 5.765 5.769 51.521", "Zr 5.768 5.771 46.412", "Si 3.840 3.846 47.139", "Zr 3.840 1.920 49.407", "Zr 5.765 3.844 53.574", "Si 3.841 1.919 54.305", "Si 5.764 3.845 48.691", "Si 3.840 3.842 51.517", "Si 5.765 1.920 51.522", "Zr 1.913 1.921 46.415", "Si 7.690 7.694 47.145", "Zr 7.690 5.770 49.407", "Zr 1.916 7.694 53.574", "Si 7.690 5.769 54.305", "Si 1.917 7.695 48.691", "Si 7.690 7.694 51.517", "Si 1.916 5.769 51.521", "Zr 1.913 5.771 46.412", "Si 7.690 3.847 47.145", "Zr 7.690 1.920 49.406", "Zr 1.916 3.844 53.574", "Si 7.690 1.919 54.305", "Si 1.917 3.845 48.691", "Si 7.690 3.844 51.517", "Si 1.915 1.920 51.522"]}, "notes_on_the_results": {"warnings": ["In r²SCAN In lies lower inside ZrSi₂ than on any site that was found at the interface."]}, "run_times": ["r²SCAN relaxation in our DFT code, 25 runs (156 to 157 atoms): 155 to 391 s each on 16 vCPUs (AMD EPYC).", "search of the dopant's sites with the learned potential PET-MAD (156 atoms): 290 s on 16 vCPUs (Intel Xeon).", "r²SCAN single point in our DFT code, 24 runs (2 to 156 atoms): 3 to 472 s each on 16 vCPUs (AMD EPYC).", "run in our DFT code that needed a larger machine (156 atoms): 536 s on 32 vCPUs (AMD EPYC).", "r²SCAN single point in our DFT code (156 atoms): 448 s on 60 vCPUs (Intel Xeon).", "HSE06 single point in our DFT code, 10 runs (156 atoms): 237 to 473 s each on 32 vCPUs (AMD EPYC).", "r²SCAN relaxation in our DFT code, 5 runs (624 atoms): 693 to 1,569 s each on 60 vCPUs (Intel Xeon).", "run in our DFT code that needed a larger machine, 3 runs (624 atoms): 855 to 1,040 s each on 60 vCPUs (Intel Xeon).", "r²SCAN single point in our DFT code, 5 runs (624 atoms): 408 to 746 s each on 32 vCPUs (AMD EPYC).", "r²SCAN band edges of a bulk crystal in our DFT code, 2 runs (2 atoms): 5 s each on 16 vCPUs (AMD EPYC).", "HSE06 band edges of a bulk crystal in our DFT code (2 atoms): 7 s on 16 vCPUs (AMD EPYC)."]}